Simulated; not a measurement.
{"formula": "Bi7Ta3O18", "space_group": "P1", "property": "point defect", "of": {"defect": "interstitial Ta"}, "method": {"name": "r²SCAN supercell at one k-point, searched from several starting structures in PBEsol, relaxed in VASP, given its energies by single points in our DFT code, corrected for its size, and set against HSE06's band edges", "program": "VASP 6.6.1 for the supercells' structures, with our DFT code for their energies, our DFT code for the band edges and the permittivity, and pydefect 0.10.1 for the correction", "known_error": "This sort of defect wasn't checked systematically, but donors' levels deeper than 0.1 eV were 0.4 eV from measured ones on average, and anion vacancies' 0.6 eV; formation energies were 0.5 eV off for Schottky and Frenkel pairs, nearly all in halides, and a like calculation of neutral oxygen vacancies was 0.8 eV off. All those tests but the oxygen vacancies' had VASP's energies for the supercells, and not our DFT code's. The cells weren't relaxed again in our DFT code, which would usually change the energies only slightly."}, "notes": ["Charges from +5 to −1 were calculated, in a supercell of 112 atoms whose images lie 10.1 Å apart. There, at one mean-value k-point, away from Γ, VASP relaxed 18 defect structures with PBEsol, and then, with r²SCAN, the best at each charge that the defect held. A relaxation stops, often at its first step in the second functional, once it is predicted to gain under 4 meV more in the first or 8 meV in the second, and that gain is counted. One that runs out of steps may have up to 50 meV left. The size correction (after Kumagai and Oba) uses a static permittivity of 36 to 100 by axis.", "The remaining notes are on the crystal's structure and ground state.", "With spin–orbit coupling a gap in r²SCAN is usually too narrow, so it needn't be nearer the real one than the gap without."], "caution": "Some of these results are doubtful; see the notes after them.", "values": {"host_band_gap_eV": 3.66, "stable_charges": null, "transition_levels": [{"charges": "+5/+3", "above_valence_band_eV": null, "below_conduction_band_eV": null}, {"charges": "+3/+2", "above_valence_band_eV": null, "below_conduction_band_eV": null}, {"charges": "+2/+1", "above_valence_band_eV": null, "below_conduction_band_eV": null}], "formation_energy_with_fermi_level_at_valence_band_top_eV": {"+5": -7.48, "+3": -1.74, "+2": null, "+1": 4.06}, "formation_energy_with_fermi_level_in_mid_gap_eV": 1.68, "growth_for_these_energies": {"favours_the_defect": "most", "chemical_potentials_from_elements_at_0_K_eV": {"Ta": -5.96}, "in_equilibrium_with": ["elemental Bi", "solid Bi₄Ta₂O₁₁ from the Materials Project"]}, "opposite_growth": {"chemical_potentials_from_elements_at_0_K_eV": {"Ta": -8.61}, "in_equilibrium_with": ["O₂ gas at 1000 K and 1 bar", "solid Bi₃TaO₇ (structure by analogy)"], "adds_to_formation_energy_eV": 2.65}, "unpaired_electrons": {"+5": 0, "+3": 0, "+2": null, "+1": 0}}, "structure": {"cell": {"a": 6.655, "b": 7.613, "c": 16.687, "alpha": 103.15, "beta": 94.23, "gamma": 90.06}, "sites": [["Bi", "1a", 0, 0, 0], ["Bi", "1a", 0.0025, 0.4811, 0.9764], ["Bi", "1a", 0.132, 0.0336, 0.5845], ["Bi", "1a", 0.1297, 0.5413, 0.6197], ["Bi", "1a", 0.2998, 0.9045, 0.7992], ["Bi", "1a", 0.3573, 0.3889, 0.7959], ["Bi", "1a", 0.4681, 0.7556, 0.016], ["Bi", "1a", 0.4751, 0.2534, 0.0173], ["Bi", "1a", 0.6162, 0.8046, 0.616], ["Bi", "1a", 0.6292, 0.2927, 0.5884], ["Bi", "1a", 0.669, 0.0984, 0.2009], ["Bi", "1a", 0.7206, 0.5939, 0.1897], ["Bi", "1a", 0.9013, 0.7033, 0.4116], ["Bi", "1a", 0.9587, 0.2159, 0.4048], ["Ta", "1a", 0.1915, 0.8427, 0.188], ["Ta", "1a", 0.1952, 0.341, 0.1902], ["Ta", "1a", 0.418, 0.4611, 0.4167], ["Ta", "1a", 0.4237, 0.9566, 0.4119], ["Ta", "1a", 0.828, 0.6462, 0.7936], ["Ta", "1a", 0.8334, 0.1417, 0.7908], ["O", "1a", 0.1228, 0.579, 0.7598], ["O", "1a", 0.1276, 0.1781, 0.7781], ["O", "1a", 0.1179, 0.505, 0.434], ["O", "1a", 0.1239, 0.9272, 0.4443], ["O", "1a", 0.1348, 0.5978, 0.2007], ["O", "1a", 0.1625, 0.3143, 0.0606], ["O", "1a", 0.1655, 0.739, 0.0616], ["O", "1a", 0.2421, 0.0777, 0.1605], ["O", "1a", 0.2882, 0.8222, 0.6656], ["O", "1a", 0.303, 0.9275, 0.2993], ["O", "1a", 0.3086, 0.9812, 0.9652], ["O", "1a", 0.3179, 0.3677, 0.2978], ["O", "1a", 0.316, 0.4717, 0.9347], ["O", "1a", 0.333, 0.3243, 0.6473], ["O", "1a", 0.3575, 0.2192, 0.4375], ["O", "1a", 0.4568, 0.9779, 0.5372], ["O", "1a", 0.4601, 0.563, 0.5369], ["O", "1a", 0.4711, 0.6983, 0.3952], ["O", "1a", 0.4912, 0.3664, 0.156], ["O", "1a", 0.4913, 0.7872, 0.1577], ["O", "1a", 0.5472, 0.1005, 0.8026], ["O", "1a", 0.553, 0.7032, 0.8035], ["O", "1a", 0.6449, 0.0378, 0.0725], ["O", "1a", 0.6947, 0.0068, 0.4012], ["O", "1a", 0.6992, 0.4034, 0.4058], ["O", "1a", 0.7378, 0.5294, 0.0644], ["O", "1a", 0.7766, 0.5397, 0.6687], ["O", "1a", 0.7744, 0.1382, 0.6723], ["O", "1a", 0.798, 0.41, 0.8208], ["O", "1a", 0.8812, 0.7813, 0.5385], ["O", "1a", 0.8872, 0.8817, 0.764], ["O", "1a", 0.9038, 0.1604, 0.912], ["O", "1a", 0.9113, 0.8939, 0.197], ["O", "1a", 0.9153, 0.2987, 0.2016], ["O", "1a", 0.9311, 0.7474, 0.9066], ["O", "1a", 0.9693, 0.2572, 0.533]], "relaxed_in": "r²SCAN", "starting_structure": "a measured one from the Crystallography Open Database"}, "ground_state": {"method": "r²SCAN", "program": "our DFT code", "energy_above_hull_meV_per_atom": 3, "magnetic_order": "none"}, "notes_on_the_results": {"notes": ["Aligned by the mean electrostatic potential, HSE06's valence-band top lies 0.47 eV below r²SCAN's, and its conduction-band bottom 0.21 eV above r²SCAN's, whose gap is 2.98 eV with the supercell's settings. These values leave out spin–orbit coupling, which narrows the ground state's gap by 0.33 eV. Unless it is said below, a deep level stays put while those edges move, so its depth changes by that edge's shift.", "The formation energies and levels are from single points in our DFT code with r²SCAN, at the same k-point, on the structures that VASP relaxed: the perfect cell's and the defect's at charges of +5, +4, +3, +2, +1, 0 and −1, and also as the trapped electron distorts it. The elements' energies are our DFT code's too, as the chemical potentials are. The structures, the spins, the orbitals that decide which states count and the relaxation that follows a capture are VASP's. So are r²SCAN's own gap and band edges above.", "A charge between +5 and +3 may be stable too.", "At a charge of +3, it has 6 O at 1.95 to 2.10 Å, and one O atom has moved 1.1 Å towards it. At a charge of +2, with one unpaired electron and 56% of the atoms' spin on one Bi, it has 6 O at 1.96 to 2.09 Å, and one O atom has moved 1.2 Å towards it. At a charge of +1, it has 6 O at 1.97 to 2.13 Å, and one Bi atom has moved 1.2 Å away from it. At a charge of +5, it has 5 O at 1.88 to 2.00 Å, and 3 O atoms have moved 0.6 to 0.8 Å towards it. At a charge of −1, it has 6 O at 1.95 to 2.13 Å, and 2 O atoms have moved 1.0 to 1.1 Å off their sites.", "These energies put the crystal 3 meV per atom above its competing phases of other formulas, which is within the functional's error, so it is taken as level with them, which narrows the chemical potentials' range or fixes them. From its element at 0 K, whatever else that would form, it costs 5.96 eV less.", "Where Ta has a partly filled d or f shell, its levels are less sure, since r²SCAN misplaces such a shell. At a charge of +5 the correction for the cell's size is 0.6 eV. It takes the charge as a point, and hasn't been tested here at so high a charge, so what rests on that state is less sure than usual.", "At a charge of −1, but for the move of the conduction-band bottom to HSE06's, electrons are bound hardly more deeply than in the perfect crystal, if at all, and may lie on the host. So that charge isn't counted. Whether a charge more negative than +1 is stable isn't known, since that turns on an energy that this method can't give.", "These numbers aren't settled, and are only for information. With the Fermi level at the valence-band top, the formation energy came out at 7.17 eV at a charge of 0 and 10.02 eV at −1. Counted from the valence-band top, the runs put the level (+1/−1) at 2.98 eV.", "With the Fermi level at the valence-band top, the formation energy is −4.54 eV at a charge of +4. By these runs that charge is never stable.", "O₂ is taken as no richer than at 1000 K and 1 bar, and all else is at 0 K. With the Fermi level near enough to the valence-band top its energy is below zero, so it would form until it had pushed the Fermi level back.", "The charge +2 is stable by only 0.01 eV, which is within this method's error, so it may not be stable at all. Each charge's spin was chosen in PBEsol, at a k-point that splits degenerate levels, so a higher one may be the true one. Only its likeliest places were calculated, so a lower one may have been missed. Only the nearest neighbours are listed, so longer bonds may be left out. In such a compound of Bi and Ta, HSE06's gap may be too wide as well as too narrow, and the levels' depths err with it. The edges' error also passes into the formation energies of charged states, and of those with a shallow or localised carrier.", "At some charges this defect may be lower with a carrier that traps itself beside it, since such a trap wasn't sought at every charge. So the values that this is likeliest to change aren't given, and the others are for the structures that were found.", "The remaining notes are on the crystal's structure and ground state.", "The ground state's band edges weren't searched for again with spin–orbit coupling, so its gap with that may be too wide.", "Without spin–orbit coupling, a wide gap in r²SCAN of an oxide of Bi is typically within about 10% of the measured edge of absorption."]}, "run_times": {"this_property": ["Our DFT code, r²SCAN single point (56 atoms, 12 k-points): 28 s on 16 vCPUs (AMD EPYC).", "Our DFT code, r²SCAN single point, 9 runs (1 k-point): from 47 s (112 atoms) to 3.3 min (113 atoms, spin-polarised, charged cell) on 4 vCPUs (Intel Xeon), summing to 16 min.", "Our DFT code, HSE06 single point with band energies (56 atoms, 9 k-points, bands at 3 k-points): 6.4 min on 32 vCPUs (AMD EPYC).", "Our DFT code, r²SCAN single point with band energies (56 atoms, 32 k-points, bands at 4 k-points): 45 s on 16 vCPUs (AMD EPYC).", "Our DFT code, r²SCAN single point with band energies (56 atoms, 32 k-points, bands at 12 k-points): 4.7 min on 4 vCPUs (Intel Xeon).", "Our DFT code, r²SCAN DFPT Γ-point phonons, permittivity and Born charges with their ground state (56 atoms, 12 k-points, further k-points of its own for the field's response): 12 min on 16 vCPUs (AMD EPYC).", "pydefect, finite-size charge corrections, 31 runs: 2 to 16 s each on 4 vCPUs, summing to 2.2 min.", "Its runs, timed or not, include those on the perfect crystal, and any on an element, but not those behind its hull of competing phases."]}}